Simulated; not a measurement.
{"formula": "CsRb2GaBi2", "space_group": "Ibam", "property": "relaxed structure and formation energy", "method": {"name": "r²SCAN+rVV10", "program": "dft"}, "notes": ["A learned potential took the relaxation's first steps, and DFT finished it. No distortion of lower symmetry was looked for, except any that an order of spins or orbitals brings, so the crystal may be unstable against one.", "The hull is built from a list of measured and predicted phases of these elements, in the same method. Most of those were relaxed by a learned potential and then loosely by DFT, which in a few left the potential's cell as it was.", "Without spin–orbit coupling, which lowers free atoms of Tl, Pb, Bi and Po, the cohesive energy is too high.", "The formation energy is relative to bcc Cs, bcc Rb, α-Ga and rhombohedral Bi.", "Our list of phases has no other structure of this formula, so none was compared.", "Without spin–orbit coupling, the gap in r²SCAN+rVV10 of a compound of Pb, Bi or Po can be far wider than the real one, as it is in PbTe and Bi₂Te₃.", "With spin–orbit coupling a gap in r²SCAN+rVV10 is usually too narrow, so it needn't be nearer the real one than the gap without."], "caution": "Some of these results are doubtful; see the notes after them.", "values": {"formation_energy_eV_per_atom": -0.434, "energy_above_hull_meV_per_atom": 44, "cohesive_energy_eV_per_atom": 2.2, "band_gap_eV": 0.29, "gap_is_direct": true, "least_direct_gap_eV": 0.29, "density_g_per_cm3": 4.93, "volume_Å3_per_atom": 44.43, "magnetic_order": "none", "formation_energy_with_spin_orbit_eV_per_atom": -0.433, "band_gap_with_spin_orbit_eV": 0.0, "states_at_fermi_level_with_spin_orbit_per_eV_per_atom": null, "dimensions_of_bonding": 3, "is_polar": false, "nearest_neighbours_Å": {"Ga–Bi": 2.85, "Rb–Bi": 3.58, "Cs–Cs": 3.77}, "neighbours": {"Cs": "2 Cs at 3.77 Å, 4 Bi at 3.88 Å and 4 Rb at 4.37 Å", "Rb": "5 Bi at 3.58 to 3.96 Å, 2 Ga at 3.64 Å, 2 Cs at 4.37 Å and 2 Rb at 4.60 Å", "Ga": "4 Bi at 2.85 Å and 4 Rb at 3.64 Å", "Bi": "2 Ga at 2.85 Å (83° apart), 5 Rb at 3.58 to 3.96 Å and 2 Cs at 3.88 Å"}, "shortest_distances_of_other_pairs_Å": {"Ga–Ga": 3.77}, "lowest_mixture_of_other_formulas": [{"formula": "Rb6GaBi3", "space_group": "P2_1/m", "share_of_atoms": 0.526, "formation_energy_eV_per_atom": -0.49, "structure_is_by_analogy": true}, {"formula": "Cs2GaBi2", "space_group": "Pnma", "share_of_atoms": 0.417, "formation_energy_eV_per_atom": -0.487, "structure_is_by_analogy": true}, {"formula": "RbGa3", "space_group": "I-4m2", "share_of_atoms": 0.035, "formation_energy_eV_per_atom": -0.231, "structure_is_from": "the Materials Project"}, {"formula": "Rb2GaBi2", "space_group": "Pnma", "share_of_atoms": 0.022, "formation_energy_eV_per_atom": -0.439, "structure_is_by_analogy": true}], "energy_above_that_mixture_meV_per_atom": 44}, "structure": {"cell": {"a": 9.463, "b": 14.926, "c": 7.55}, "sites": [["Cs", "4a", 0, 0, 0.25], ["Rb", "8j", 0.1845, 0.3274, 0], ["Ga", "4b", 0.5, 0, 0.25], ["Bi", "8j", 0.1722, 0.5919, 0]], "relaxed_in": "r²SCAN+rVV10", "before_relaxation": {"source": "a calculated one from the Alexandria database", "space_group": "Ibam", "cell": {"a": 9.719, "b": 15.158, "c": 7.808}, "sites": [["Cs", "4a", 0, 0, 0.25], ["Rb", "8j", 0.1737, 0.3234, 0], ["Ga", "4b", 0.5, 0, 0.25], ["Bi", "8j", 0.1739, 0.5872, 0]]}}, "notes_on_the_results": {"notes": ["The values with spin–orbit coupling rest on a further run, with no atom moved. All the others leave it out. Its states at the Fermi level have no value with spin–orbit coupling, since the mesh of k-points doesn't resolve so few.", "With a gap as narrow as this crystal's, r²SCAN+rVV10 can put the wrong valley lowest, as it does in Ge.", "No moments survive from a start with parallel spins.", "The band gap is direct, at Γ.", "With spin–orbit coupling any gap is at most 0.03 eV."], "on_the_method": {"known_error": "On compounds with a large volume per atom in our tests, it missed measured formation enthalpies by 0.06 eV per atom and volumes by 1.7% on average. Its competing phases and elements may have used any of our builds. Put on one zero, their energies agreed within 0.13 meV per atom in nine of ten, but about one magnetic run in fifty ended in another state."}}, "run_times": {"relaxation_and_ground_state": ["The learned potential PET-MAD, first guess at the structure, which DFT may not use (12 atoms): 10 s on 4 vCPUs (AMD EPYC).", "r²SCAN+rVV10 single point, 4 runs (12 atoms): from 12 s (24 k-points) to 25 s (24 k-points, spin-polarised, light settings) on 4 vCPUs (Intel Xeon), summing to 76 s.", "r²SCAN+rVV10 relaxation, 2 runs (12 atoms): 12 s (72 k-points, 2 steps) and 14 s (32 k-points, 6 steps) on 16 vCPUs (Intel Xeon).", "r²SCAN+rVV10 single point with band energies, 3 runs (12 atoms, 48 k-points): from 11 s (bands at 15 k-points) to 17 s (bands at 65 k-points) on 16 vCPUs (Intel Xeon), summing to 40 s.", "r²SCAN+rVV10+SOC single point with band energies (12 atoms, 24 k-points, bands at 10 k-points): 22 s on 16 vCPUs (Intel Xeon).", "r²SCAN+rVV10+SOC single point with density of states (12 atoms, 32 k-points, 256-point k-mesh for the density of states): 3.5 min on 16 vCPUs (Intel Xeon).", "Together these used 85 vCPU-minutes."]}}